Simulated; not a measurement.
{"formula": "CeNi2Al3", "space_group": "P6/mmm", "property": "surface energy and work function", "of": {"face": "(1 0 -1 0)", "terminations": ["CeAl, with Ni at 1.52 Å beneath it as cut", "Ni, with 2 Al at 0.76 Å beneath it as cut"]}, "method": {"name": "r²SCAN on a slab", "program": "dft", "known_error": "In our r²SCAN tests on four faces of Fe and Ni, work functions were 0.25 to 1.0 eV too low, and Fe's mean surface energy matched measurement; other magnets' are untested."}, "notes": ["The slab was started in the crystal's magnetic order, and no other was tried at the face.", "Its f electrons can settle in other orbitals than the crystal's, which isn't checked directly. In our tests that moved a metal's surface energy by about 0.1 J/m², and made an oxide's far too high.", "The surface stress is rough: in our test on one face of a metal, it went from 0.8 to 1.9 N/m with the mesh and the thickness.", "The moments are sizes, for each element's outermost atoms, however deep those lie. Each is within a sphere whose radius is about 0.4 of its atom's shortest bond, so a change in that bond at the face changes the value by that alone.", "The slab's two sides differ, so its energy and stress are their means, and any pair of numbers is in the order of the terminations.", "The slab is bare and stoichiometric. A learned potential (PET-OMat) chose its cut and starting positions, from which r²SCAN relaxed it, with its middle held. A reconstruction may have been missed, and no other thickness was tried.", "The remaining notes are on the crystal's structure and ground state.", "r²SCAN leaves the 4f electron of trivalent Ce at the Fermi level, which can make an insulator a metal. A partly filled 4f shell has several states in r²SCAN, and a calculation can end in one that is up to 0.1 eV per atom above the lowest.", "r²SCAN can give a metal moments that are too large, or that the real one lacks, and can choose the wrong order."], "caution": "Some of these results are doubtful; see the notes after them.", "structure": {"cell": {"a": 5.267, "c": 4.023}, "sites": [["Ce", "1a", 0, 0, 0], ["Ni", "2c", "1/3", "2/3", 0], ["Al", "3g", 0.5, 0, 0.5]], "relaxed_in": "r²SCAN", "starting_structure": "a calculated one from the Materials Project", "slab": {"atoms": 24, "thickness_A": 18.2, "surface_cell": {"a": 4.02, "b": 5.27, "gamma": 90.0}}}, "values": {"mean_surface_energy_J_per_m2": 1.43, "work_function_eV": [3.44, 4.25], "mean_tensile_surface_stress_averaged_over_directions_N_per_m": 0.7, "outer_atoms_move_out_from_slab_middle_A": [{"Ce": -0.1, "Al": 0.01}, {"Ni": -0.67}], "moment_within_spheres_of_topmost_atoms_μB": [{"Ce": 0.9}, {"Ce": 0.37}], "their_moment_within_spheres_in_the_crystal_μB": [{"Ce": 0.58}, {"Ce": 0.58}]}, "ground_state": {"method": "r²SCAN", "program": "dft", "energy_above_hull_meV_per_atom": 13, "magnetic_order": "antiferromagnetic"}, "notes_on_the_results": {"notes": ["Those differ slightly, which adds to the error of any difference between the runs, and can by itself fail a check.", "The cut breaks 18.9 Ce–Al (3.31 Å), 14.2 Ce–Ni (3.04 Å), 9.4 Al–Al (2.63 Å), 9.4 Ni–Al (2.52 Å) and 4.7 Ni–Ni (3.04 Å) bonds per nm², for the two new faces together.", "The remaining notes are on the crystal's structure and ground state.", "The crystal lies 13 meV per atom above another structure of this formula, one built by analogy with a form of LaNi₂Al₃, in space group Cmcm."]}, "run_times": {"this_property": ["The learned potential PET-OMat, first guess at the structure, which DFT may not use (12 atoms): 12 s on 4 vCPUs (Intel Xeon).", "The learned potential PET-OMat, screening and relaxations of candidate slabs, 3 runs (at most 96 atoms): from 31 s (1 face) to 1.9 min (12 faces) on 16 vCPUs (AMD EPYC), summing to 3.5 min.", "r²SCAN relaxation in a fixed cell, with its SCF unconverged, 2 runs (spin-polarised, cell with vacuum): 6.9 min (24 atoms, 63 k-points) and 12 min (36 atoms, 28 k-points) on 16 vCPUs (Intel Xeon).", "r²SCAN relaxation in a fixed cell (24 atoms, 63 k-points, spin-polarised, cell with vacuum, 6 steps): 93 min on 16 vCPUs (Intel Xeon).", "r²SCAN relaxation in a fixed cell (36 atoms, 28 k-points, spin-polarised, cell with vacuum, 4 steps): 34 min on 32 vCPUs (Intel Xeon).", "r²SCAN single point, with its SCF unconverged, 2 runs (spin-polarised, cell with vacuum): 8.3 min (24 atoms, 154 k-points) and 36 min (36 atoms, 66 k-points) on 16 vCPUs.", "r²SCAN single point, 2 runs (spin-polarised, cell with vacuum): 45 min (24 atoms, 154 k-points) and 1.8 h (36 atoms, 66 k-points) on 32 vCPUs (Intel Xeon).", "r²SCAN single point, 5 runs (spin-polarised): from 25 s (12 atoms, 1,122 k-points) to 11 min (48 atoms, 54 k-points, cell with vacuum) on 16 vCPUs (Intel Xeon), summing to 18 min.", "r²SCAN relaxation in a fixed cell, 2 runs (48 atoms, 24 k-points, spin-polarised, cell with vacuum): 3.7 min (8 steps) and 4.8 min (5 steps) on 16 vCPUs.", "Together these used 149 vCPU-hours.", "These runs were for 4 cuts of its faces together."]}}